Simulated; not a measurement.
{"formula": "Sr2CrO4", "space_group": "Cmce", "property": "relaxed structure and formation energy", "method": {"name": "r²SCAN+U (U = 1 eV on Cr)", "program": "dft", "known_error": "On oxides and halides with a U in our tests, it missed measured formation enthalpies by 0.03 eV per atom and volumes by 1% on average. Its competing phases and elements may have used any of our builds. Put on one zero, their energies agreed within 0.13 meV per atom in nine of ten, but about one magnetic run in fifty ended in another state."}, "notes": ["The hull is built from a list of measured and predicted phases of these elements, in the same method. Most of those were relaxed by a learned potential and then loosely by DFT, which in a few left the potential's cell as it was.", "The energies of the metals with a U, and of O₂, F₂ and Cl₂, each have a shift that is fitted to measured formation enthalpies.", "A label such as O1 counts that element's sites, in the structure's order.", "The formation energy is relative to fcc Sr (ferromagnetic in r²SCAN, unlike the real metal; the moments lower that metal by about 8 meV per Sr atom), Cr's fitted energy and O₂'s fitted energy.", "r²SCAN+U can choose the wrong magnetic order, or give one to a crystal that really has none.", "With a U, an order of the d orbitals can distort a crystal far more than it really does."], "caution": "Some of these results are doubtful; see the notes after them.", "structure": {"cell": {"a": 12.428, "b": 5.414, "c": 5.414}, "sites": [["Sr", "8d", 0.3571, 0, 0], ["Cr", "4a", 0, 0, 0], ["O", "8d", 0.1556, 0, 0], ["O", "8f", 0, 0.2444, 0.2446]], "relaxed_in": "r²SCAN+U (U = 1 eV on Cr)", "before_relaxation": {"source": "a calculated one from the Materials Project", "space_group": "I4/mmm", "cell": {"a": 3.772, "c": 12.632}, "sites": [["Sr", "4e", 0, 0, 0.3537], ["Cr", "2a", 0, 0, 0], ["O", "4c", 0, 0.5, 0], ["O", "4e", 0, 0, 0.1563]]}}, "values": {"formation_energy_eV_per_atom": -2.803, "energy_above_hull_meV_per_atom": 0, "band_gap_eV": 0.77, "density_g_per_cm3": 5.31, "volume_Å3_per_atom": 13.01, "magnetic_order": "antiferromagnetic", "kind_of_order_is_decided_in_this_method": true, "net_moment_μB_per_formula_unit": 0.0, "dimensions_of_bonding": 3, "is_polar": false, "nearest_neighbours_Å": {"Cr–O": 1.87, "Sr–O": 2.5}, "neighbours": {"Sr": "9 O (1 at 2.50, 4 at 2.61 and 4 at 2.71 Å)", "Cr": "6 O (2 at 1.87, 2 at 1.93 and 2 at 1.96 Å) [CrO₆ octahedron]", "O1": "1 Cr at 1.93 Å and 5 Sr (1 at 2.50 and 4 at 2.71 Å)", "O2": "2 Cr at 1.87 and 1.96 Å (180° apart) and 4 Sr at 2.61 Å"}, "shortest_distances_of_other_pairs_Å": {"Sr–Cr": 3.24, "Sr–Sr": 3.55, "Cr–Cr": 3.83}, "lowest_mixture_of_other_formulas": [{"formula": "Sr9Cr5O18", "space_group": "Cmc2_1", "share_of_atoms": 0.653, "formation_energy_eV_per_atom": -2.804, "structure_is_from": "the Materials Project"}, {"formula": "Sr3Cr2O8", "space_group": "C2", "share_of_atoms": 0.265, "formation_energy_eV_per_atom": -2.668, "structure_is_from": "the Materials Project"}, {"formula": "SrO", "space_group": "Fm-3m", "share_of_atoms": 0.082, "formation_energy_eV_per_atom": -3.05, "structure_is_from": "the Materials Project"}], "energy_above_that_mixture_meV_per_atom": -16}, "measured": ["Measured on Sr2CrO4 (I4/mmm): band gap 0.3 eV (film, in-plane optical conductivity).", "Measured on Sr2CrO4 (Pna21): volume 14.80 Å³/atom (diffraction)."], "notes_on_the_results": {"notes": ["A learned potential took the first steps in at least one of the crystal's relaxations, and DFT finished the one that gave this structure. The crystal may be unstable against a distortion of lower symmetry.", "The crystal's structure is within 0.1 Å of space group I4/mmm.", "The starting structure has space group I4/mmm with 7 atoms in the primitive cell.", "Through its 9 O, Sr shares faces with 5 Sr and 4 Cr, edges with 4 Sr, and corners with 8 Sr and 1 Cr. Through its 6 O, Cr shares faces with 8 Sr, and corners with 2 Sr and 4 Cr (Cr–O–Cr 180°).", "Another structure of this formula, a measured one (COD 1539958) in space group Pna2_1, lies 2 meV per atom above the crystal, which counts as a tie, and its volume is about 13% larger.", "Occupations of the d shells' natural orbitals, out of 1 for each spin, with U = 1 eV on Cr: Cr, majority 0.98 × 2, 0.43, 0.36, 0.34 and minority 0.34, 0.30, 0.23, 0.18, 0.17.", "The electrons with a U may settle in several states, and this is the lowest that a search found in this cell. The orbitals with a U have less symmetry than the starting structure, and the atoms were free to follow.", "Whether the band gap is direct is left open, since the calculated cell, of 28 atoms, is nearly 2 copies of a smaller one, whose bands it folds together.", "In our tests on oxides of tetravalent or pentavalent Cr, so narrow a gap in r²SCAN with a U was typically a quarter of HSE06's. So it may be several times too narrow, though the only one that we could set against measurement was too wide.", "The search for the ground state also went on from the structure and moments of another calculation of this crystal, which had ended lower than its usual starts, and whose times aren't counted here. That calculation began from its own structure, in space group Cmce, which may have been a measured one."]}, "run_times": {"relaxation_and_ground_state": ["r²SCAN+U single point, 15 runs: from 7 s (7 atoms, 100 k-points, spin-polarised) to 19 s (14 atoms, 144 k-points, spin-polarised, light settings) on 4 vCPUs (AMD EPYC), summing to 3.0 min.", "r²SCAN+U single point, 6 runs (spin-polarised): from 6 s (14 atoms, 200 k-points) to 19 s (28 atoms, 100 k-points) on 16 vCPUs, summing to 79 s.", "r²SCAN+U search for the lowest filling of the orbitals, 2 runs (spin-polarised, light settings): 6 s (14 atoms, 3×3×3 k-mesh) and 27 s (7 atoms, 32 k-points) on 4 vCPUs (AMD EPYC).", "r²SCAN+U search for the lowest filling of the orbitals (28 atoms, 8 k-points, spin-polarised, light settings): 32 s on 16 vCPUs (Intel Xeon).", "r²SCAN+U relaxation, 7 runs (spin-polarised): from 11 s (7 atoms, 400 k-points, 6 steps) to 77 s (28 atoms, 100 k-points, 2 steps) on 16 vCPUs, summing to 4.3 min.", "r²SCAN+U single point with band energies, 2 runs (28 atoms, 100 k-points, spin-polarised): 39 s (bands at 23 k-points) and 66 s (bands at 96 k-points) on 16 vCPUs (Intel Xeon).", "Together these used 2.4 vCPU-hours."]}}